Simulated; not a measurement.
{"formula": "SrRhAl2", "space_group": "Cmcm", "property": "electric field gradients and quadrupole couplings", "method": {"name": "r²SCAN", "program": "dft", "known_error": "In our tests on 74 crystals, 83 quadrupole couplings of various elements lay typically 10% from the measured ones, and within 25% four times in five, though small ones can be far off."}, "notes": ["The gradients are for atoms at rest. Vzz is the tensor's principal value of largest size. A coupling is the size of eQVzz/h, for the isotope's tabulated quadrupole moment Q (Stone, IAEA, INDC(NDS)-0833, 2021)."], "caution": "Some of these results are doubtful; see the notes after them.", "values": {"sites": {"Sr": {"Vzz_1e21_V_per_m2": -8.01, "asymmetry": 0.65, "isotope": "87Sr", "quadrupole_coupling_size_MHz": 59.1, "highest_NQR_line_MHz": 9.5}, "Rh": {"Vzz_1e21_V_per_m2": 7.59, "asymmetry": 0.01}, "Al": {"Vzz_1e21_V_per_m2": 3.52, "asymmetry": 0.01, "Vzz_axis": "at 74° to its shortest bond (to Rh)", "isotope": "27Al", "quadrupole_coupling_size_MHz": 12.5, "highest_NQR_line_MHz": 3.74}}}, "structure": {"cell": {"a": 4.225, "b": 11.455, "c": 7.299}, "sites": [["Sr", "4c", 0, 0.0471, 0.25], ["Rh", "4c", 0, 0.782, 0.25], ["Al", "8f", 0, 0.3142, 0.0625]], "relaxed_in": "r²SCAN", "starting_structure": "a calculated one from the Alexandria database"}, "ground_state": {"method": "r²SCAN", "program": "dft", "energy_above_hull_meV_per_atom": 31, "magnetic_order": "none"}, "notes_on_the_results": {"notes": ["Among the atoms of Al, Vzz lies along 2 different directions.", "By Löwdin's projections, Al's p orbital along the axis of Vzz holds 0.69 electrons, and the two across it 0.75 each on average. These counts move charge from anions to cations, so they compare only between sites with like neighbours, and to about 0.03 electron. In our tests an imbalance of under 0.2 electron followed the gradient poorly.", "At Sr and Rh, a coarser mesh of k-points may change the gradient by up to a quarter, or by 0.04 × 10²¹ V/m² where it is small."]}, "run_times": {"this_property": ["r²SCAN single point with electric field gradients, 2 runs (8 atoms): 7 s (1,120 k-points) and 13 s (2,240 k-points) on 16 vCPUs (AMD EPYC).", "r²SCAN single point (8 atoms, 540 k-points): 19 s on 4 vCPUs (AMD EPYC).", "Together these used 6.6 vCPU-minutes."]}}